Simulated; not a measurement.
{"formula": "Sr2NbVO6", "space_group": "I4/m", "property": "phonon spectrum", "method": {"name": "harmonic phonons by finite displacements in r²SCAN+U", "program": "The DFT code for the forces and phonopy 4.13 for the interpolation, with our own scripts for the force constants and sums", "known_error": "In our tests of r²SCAN on magnetic insulators, mostly with a U, the highest optical frequency at Γ, without any longitudinal shift, was typically 1% from the measured one and at worst 35% (17 crystals), and the entropy, which lacks the spins' part, up to 22% too low (4)."}, "notes": ["The force constants are from frozen waves at 8 distinct wavevectors, on a superlattice that is at least 11 Å across.", "Its magnetic state has less symmetry than its space group, as has any distortion that comes with it, which can split modes, and where it makes two kinds of one named point, the softer is listed.", "The LO–TO splitting is from Born charges and ε∞ found by perturbation theory with PBEsol+U, on the crystal as relaxed in PBEsol+U, with a U of 2.4 eV on V, so the longitudinal modes and the highest frequency are less sure than the rest.", "The sums over the modes are given whether or not the crystal survives to each temperature, and leave out anharmonicity, thermal expansion and the spins' part.", "An instability between the calculated wavevectors could be missed, as could a weak one to a uniform strain.", "The Debye temperature is that of a Debye spectrum with the same mean frequency, and can lie far from the usual one, which rests on the sound waves.", "The dispersion's lines are in the reciprocal axes of the conventional cell, and run from Γ up to the wave that doubles the primitive cell. A point with * is interpolated, which is least sure for the lowest branches, and can make a real mode imaginary. At ζ = 0 the longitudinal modes have their shift for that direction. The moments make some equivalent directions unlike. Each line is only one of those, and its indices don't say which.", "Wavevectors q are in the reciprocal axes of the conventional cell.", "The remaining notes are on the crystal's structure and ground state.", "In our tests on oxides, the gap in r²SCAN with a U missed measured ones by 0.5 eV on average, and was about as often too wide as too narrow.", "r²SCAN+U can choose the wrong magnetic order, or give one to a crystal that really has none.", "With a U, an order of the d orbitals can distort a crystal far more than it really does."], "caution": "Some of these results are doubtful; see the notes after them.", "structure": {"cell": {"a": 5.546, "c": 8.082}, "sites": [["Sr", "4d", 0, 0.5, 0.25], ["Nb", "2a", 0, 0, 0], ["V", "2b", 0, 0, 0.5], ["O", "4e", 0, 0, 0.2454], ["O", "8h", 0.2149, 0.2863, 0]], "relaxed_in": "r²SCAN+U (U = 1 eV on V)", "starting_structure": "a calculated one from the Alexandria database"}, "values": {"has_imaginary_modes": false, "highest_frequency_cm-1": 806, "optical_frequencies_at_gamma_cm-1": [61, 61, 138, 138, 138, 138, 143, 166, 171, 229, 229, 298, 298, 309, 336, 364, 372, 372, 423, 423, 434, 555, 555, 564, 565, 614, 805], "frequencies_at_zone_boundary_cm-1": {"q = (1/2, 1/2, 0)": [61, 95, 105, 106, 106, 138, 140, 166, 168, 174, 243, 264, 275, 275, 297, 312, 321, 336, 344, 344, 423, 425, 447, 490, 530, 536, 553, 613, 748, 778], "q = (1/2, 0, 1/2)": [81, 98, 99, 103, 119, 120, 177, 180, 184, 195, 215, 216, 238, 290, 292, 303, 320, 341, 355, 376, 400, 403, 452, 468, 544, 578, 579, 602, 763, 788], "q = (0, 0, 1)": [94, 94, 97, 97, 110, 128, 154, 154, 201, 204, 222, 222, 261, 266, 266, 276, 276, 322, 350, 350, 426, 426, 460, 489, 545, 545, 557, 569, 722, 802]}, "dispersion_cm-1": {"(ζ, 0, 0)": {"ζ = 0": [0, 0, 0, 61, 61, 138, 138, 138, 143, 155, 166, 171, 229, 264, 298, 309, 336, 363, 364, 372, 423, 423, 432, 434, 555, 564, 565, 614, 726, 805], "ζ = 1/2*": [84, 91, 103, 112, 114, 127, 170, 177, 182, 191, 196, 224, 238, 290, 305, 307, 339, 344, 346, 363, 400, 400, 462, 466, 544, 565, 578, 604, 769, 792], "ζ = 1": [94, 94, 97, 97, 110, 128, 154, 154, 201, 204, 222, 222, 261, 266, 266, 276, 276, 322, 350, 350, 426, 426, 460, 489, 545, 545, 557, 569, 722, 802]}, "(ζ, ζ, 0)": {"ζ = 0": [0, 0, 0, 61, 61, 138, 138, 138, 143, 155, 166, 171, 229, 264, 298, 309, 336, 363, 364, 372, 423, 423, 432, 434, 555, 564, 565, 614, 726, 805], "ζ = 1/4*": [48, 80, 93, 117, 122, 126, 134, 147, 169, 175, 184, 222, 268, 280, 297, 304, 312, 340, 354, 359, 427, 433, 435, 458, 548, 558, 563, 618, 751, 799], "ζ = 1/2": [61, 95, 105, 106, 106, 138, 140, 166, 168, 174, 243, 264, 275, 275, 297, 312, 321, 336, 344, 344, 423, 425, 447, 490, 530, 536, 553, 613, 748, 778]}, "(0, 0, ζ)": {"ζ = 0": [0, 0, 0, 61, 61, 138, 138, 138, 138, 143, 171, 187, 229, 229, 298, 298, 309, 347, 372, 372, 423, 423, 434, 444, 555, 555, 565, 614, 698, 805], "ζ = 1/2*": [66, 67, 114, 116, 118, 128, 140, 141, 165, 165, 167, 207, 238, 238, 291, 295, 295, 315, 361, 361, 427, 427, 448, 467, 550, 550, 567, 588, 715, 802], "ζ = 1": [94, 94, 97, 97, 110, 128, 154, 154, 201, 204, 222, 222, 261, 266, 266, 276, 276, 322, 350, 350, 426, 426, 460, 489, 545, 545, 557, 569, 722, 802]}}, "density_of_states": {"bin_width_cm-1": 50, "percent_of_modes": [0, 8, 14, 12, 8, 8, 11, 8, 6, 6, 4, 7, 2, 0, 2, 4, 1]}, "mean_frequency_cm-1": 326, "mean_frequency_by_element_cm-1": {"Sr": 125, "Nb": 263, "V": 308, "O": 407}, "debye_temperature_of_the_mean_frequency_K": 626, "widest_gap_cm-1": 81, "branch_groups": [{"branches": 24, "range_cm-1": [0, 490], "kinetic_energy_percent": {"O": 51, "Sr": 25, "V": 12, "Nb": 12}}, {"branches": 4, "range_cm-1": [530, 618], "kinetic_energy_percent": {"O": 97}}, {"branches": 1, "range_cm-1": [699, 769], "kinetic_energy_percent": {"O": 93}}, {"branches": 1, "range_cm-1": [775, 806], "kinetic_energy_percent": {"O": 98}}], "zero_point_energy_meV_per_atom": 60.7, "vibrational_free_energy_meV_per_atom": {"50 K": 61, "100 K": 59, "200 K": 49, "298 K": 30, "600 K": -63, "1000 K": -242}, "vibrational_entropy_J_per_K_mol_atoms": {"50 K": 1.4, "100 K": 5.5, "200 K": 14.2, "298 K": 21.4, "600 K": 36.7, "1000 K": 48.9}, "isochoric_heat_capacity_J_per_K_mol_atoms": {"50 K": 3.4, "100 K": 8.9, "200 K": 16.2, "298 K": 19.8, "600 K": 23.4, "1000 K": 24.3}, "isochoric_specific_heat_at_298_K_J_per_g_K": 0.477, "mean_on_site_force_constant_N_per_m": {"Sr": 97, "Nb": 480, "V": 319, "O": 189}, "rms_displacement_along_one_axis_at_298_K_Å": {"Sr": 0.085, "Nb": 0.054, "V": 0.055, "O": 0.087}, "rms_displacement_along_one_axis_at_0_K_Å": {"Sr": 0.042, "Nb": 0.03, "V": 0.036, "O": 0.058}, "rms_displacement_by_axis_at_298_K_Å": {"Sr": {"c": 0.084, "perpendicular to c": 0.086}, "Nb": {"c": 0.054, "perpendicular to c": 0.054}, "V": {"c": 0.054, "perpendicular to c": 0.056}, "O": {"c": 0.088, "perpendicular to c": 0.086}}}, "ground_state": {"method": "r²SCAN+U", "program": "dft", "energy_above_hull_meV_per_atom": 0, "magnetic_order": "antiferromagnetic"}, "notes_on_the_results": {"notes": ["The optical frequencies at Γ are without the shift of the longitudinal modes, which takes none above the highest.", "The zone's boundary is listed only where a wave doubles the cell. The softest mode there has 66% of its kinetic energy on O and 34% on Sr. O moves furthest.", "The forces are those of its calculated antiferromagnetic order at 0 K.", "Its d or f orbitals are ordered, and how its modes split depends on which of their states the search found.", "The remaining notes are on the crystal's structure and ground state.", "The crystal's relaxation began in space group C2/m with 10 atoms in the primitive cell, and ended within 0.03 Å of the higher symmetry of space group I4/m.", "Against the structure on which the magnetic orders were first compared, the lowest one's relaxation strains the crystal by up to 1.7% and shifts atoms by up to 0.21 Å."]}, "run_times": {"this_property": ["r²SCAN+U single point, 151 runs (spin-polarised): from 36 s (20 atoms, 240 k-points) to 7.5 min (40 atoms, 120 k-points) on 16 vCPUs, summing to 6.8 h.", "PBEsol+U single point, 4 runs (20 atoms, spin-polarised): from 9 s (24 k-points, light settings) to 18 s (36 k-points) on 4 vCPUs (AMD EPYC), summing to 52 s.", "PBEsol+U single point (20 atoms, 192 k-points, spin-polarised): 30 s on 16 vCPUs (AMD EPYC).", "PBEsol+U search for the lowest filling of the orbitals, 2 runs (20 atoms, 12 k-points, spin-polarised, light settings): 7 to 50 s each on 4 vCPUs (AMD EPYC).", "PBEsol+U relaxation, 2 runs (20 atoms, spin-polarised): 23 s (150 k-points, 2 steps) and 37 s (72 k-points, 11 steps) on 16 vCPUs (AMD EPYC).", "PBEsol+U single point with band energies, 2 runs (20 atoms, 150 k-points, spin-polarised): 26 s (bands at 275 k-points) and 28 s (bands at 74 k-points) on 16 vCPUs (AMD EPYC).", "PBEsol+U DFPT permittivity and Born charges with their ground state (20 atoms, 150 k-points, further k-points of its own for the field's response, spin-polarised): 4.2 min on 16 vCPUs (AMD EPYC).", "phonopy, phonon spectrum and thermal properties from given force constants (10 atoms): 5 s on 4 vCPUs (AMD EPYC).", "phonopy, phonon density of states from given force constants (10 atoms): 3 s on 4 vCPUs (AMD EPYC).", "phonopy, phonon dispersion from given force constants (10 atoms): 2 s on 4 vCPUs (AMD EPYC).", "Together these used 111 vCPU-hours."]}}